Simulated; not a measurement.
{"formula": "FeCl4", "space_group": "Cmmm", "property": "electric field gradients and quadrupole couplings", "method": {"name": "r²SCAN+U+rVV10 (U = 2.5 eV on Fe)", "program": "dft", "known_error": "In our tests on 74 crystals, none a known magnet or with a U, 83 quadrupole couplings lay typically 10% from the measured ones, but small ones can be far off, and in four salts with nearly degenerate d orbitals Fe's Mössbauer splittings were mostly 1.6 to 3 times too large."}, "notes": ["The gradients are for atoms at rest. Vzz is the tensor's principal value of largest size. A coupling is the size of eQVzz/h, for the isotope's tabulated quadrupole moment Q (Stone, IAEA, INDC(NDS)-0833, 2021). A site's number counts its element's sites in the structure's order.", "The gradients are those of the magnetic state, whose order, uneven filling of the orbitals or slight distortion can give a site a gradient or an asymmetry that the structure's symmetry forbids. Where it makes a site's atoms differ, the largest is given. An NQR line leaves out the hyperfine field of that order, which would split it.", "The remaining notes are on the crystal's structure and ground state.", "r²SCAN+U+rVV10 can choose the wrong magnetic order, or give one to a crystal that really has none."], "caution": "Some of these results are doubtful; see the notes after them.", "values": {"sites": {"Fe": {"Vzz_1e21_V_per_m2": -2.58, "asymmetry": 0.27}, "Cl1": {"Vzz_1e21_V_per_m2": 24.8, "asymmetry": 0.29, "Vzz_axis": "along a (towards a neighbouring Fe)", "isotope": "35Cl", "quadrupole_coupling_size_MHz": 49.0, "highest_NQR_line_MHz": 24.9}, "Cl2": {"Vzz_1e21_V_per_m2": -13.6, "asymmetry": 0.3, "Vzz_axis": "along a", "isotope": "35Cl", "quadrupole_coupling_size_MHz": 26.8, "highest_NQR_line_MHz": 13.6}}}, "structure": {"cell": {"a": 7.284, "b": 9.061, "c": 3.433}, "sites": [["Fe", "2d", 0, 0, 0.5], ["Cl", "4h", 0.3134, 0, 0.5], ["Cl", "4i", 0, 0.1832, 0]], "relaxed_in": "r²SCAN+U+rVV10 (U = 2.5 eV on Fe)", "starting_structure": "a calculated one from the Materials Project"}, "ground_state": {"method": "r²SCAN+U+rVV10", "program": "dft", "energy_above_hull_meV_per_atom": 178, "magnetic_order": "antiferromagnetic", "kind_of_order_is_decided_in_this_method": false}, "notes_on_the_results": {"notes": ["By Löwdin's projections, Cl1's p orbital along the axis of Vzz holds 1.52 electrons, and the two across it 1.89 each on average; Cl2's p orbital along the axis of Vzz holds 1.92 electrons, and the two across it 1.75 each on average. These counts move charge from anions to cations, so they compare only between sites with like neighbours, and to about 0.03 electron. In our tests such counts followed large changes of a gradient, but not always those of about 10%.", "At Fe, a coarser mesh of k-points may change the gradient by up to a quarter, or by 0.04 × 10²¹ V/m² where it is small.", "The remaining notes are on the crystal's structure and ground state.", "The magnetic order is undecided, since the lowest states are too close to rank with confidence.", "The electrons with a U may settle in several states, and this is the lowest that a search found in this cell.", "The crystal comes out as a metal with its U, which suits insulators: a U favours moments, and an order of charges or orbitals that would open a gap can be missed."]}, "run_times": {"this_property": ["r²SCAN+U+rVV10 single point with electric field gradients, 2 runs (10 atoms, spin-polarised): 54 s (780 k-points) and 80 s (1,764 k-points) on 16 vCPUs (Intel Xeon).", "r²SCAN+U+rVV10 single point (10 atoms, 384 k-points, spin-polarised): 59 s on 16 vCPUs (Intel Xeon).", "Together these used 51 vCPU-minutes."]}}